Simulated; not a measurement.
{"formula": "LiNiPO4", "space_group": "Pnma", "property": "the optical frequencies, with the atoms that move in each", "method": {"name": "lattice dynamics at Γ, starting from the crystal as relaxed in r²SCAN+rVV10", "program": "our DFT code", "run_in": "r²SCAN+rVV10", "as_run": ["Our DFT code calculated the vibrations at Γ from displacements in r²SCAN+rVV10, for the relaxed crystal, in its magnetic order."], "in_general": "The harmonic frequencies at the zone centre of the primitive cell are calculated in the ground state's own method and magnetic order, for a metal or an insulator. They leave out the longitudinal shift, anharmonicity and the rest of the zone, so they can't show that a crystal is stable. Against 15 or more crystals' measurements, r²SCAN's and HSE06's highest frequency was typically 2 or 3% off, more if soft. Our DFT code gives the force constants, or VASP the forces on displaced atoms, from which our own scripts take them. The scripts impose the crystal's symmetry and the acoustic sum rule, and find the modes."}, "notes": ["Our DFT code calculated the vibrations at Γ from displacements in r²SCAN+rVV10, for the relaxed crystal, in its magnetic order."], "structure": {"cell": {"a": 9.955, "b": 5.816, "c": 4.655}, "sites": [["Li", "4a", 0, 0, 0], ["Ni", "4c", 0.2259, 0.25, 0.4839], ["P", "4c", 0.4066, 0.25, 0.9176], ["O", "4c", 0.0506, 0.25, 0.7045], ["O", "4c", 0.4027, 0.25, 0.2444], ["O", "8d", 0.1657, 0.5404, 0.2755]], "relaxed_in": "r²SCAN+rVV10", "starting_structure": "a measured one from the Crystallography Open Database"}, "values": {"lowest_optical_vibration_at_Γ_in_cm⁻¹": 117, "highest_vibration_at_Γ_without_the_longitudinal_shift_in_cm⁻¹": 1135}, "notes_on_the_results": {"notes": ["Optical vibrations at Γ in cm⁻¹, each with the element that has the largest share of its kinetic energy: 117 (54% Ni), 123 (61% Ni), 129 (44% O), 166 (54% O), 173 (70% Ni), 178 (62% Ni), 186 (45% O), 190 (74% O), 194 (47% O), 198 (81% Ni), 202 (62% Ni), 203 (51% Li), 203 (86% O), 208 (92% Ni), 224 (55% Li), 229 (42% O), 237 (47% Li), 246 (44% O), 257 (53% O), 258 (59% O), 262 (64% O), 262 (84% Li), 264 (79% O), 266 (31% Li), 266 (57% O), 267 (71% Li), 281 (53% Li), 294 (39% O), 303 (56% O), 312 (93% O), 313 (53% Ni), 314 (37% Ni), 314 (69% Li), 328 (93% O), 330 (89% O), 333 (48% O), 336 (77% O), 357 (85% O), 362 (90% O), 365 (55% Li), 377 (52% Li), 424 (97% O), 444 (96% O), 451 (94% O), 455 (58% O), 461 (76% Li), 465 (95% O), 467 (53% O), 470 (98% O), 500 (92% O), 507 (71% Li), 519 (92% O), 522 (73% Li), 533 (62% O), 536 (60% O), 565 (64% O), 568 (79% O), 570 (77% O), 579 (82% O), 580 (82% O), 587 (79% O), 630 (77% O), 634 (64% O), 647 (67% O), 647 (79% O), 928 (98% O), 929 (99% O), 934 (98% O), 934 (98% O), 937 (60% O), 945 (58% O), 960 (58% O), 968 (57% O), 1002 (59% O), 1011 (59% O), 1019 (61% O), 1072 (58% O), 1073 (57% O), 1088 (58% O), 1097 (55% O), 1135 (56% O). In a polar crystal these are the transverse frequencies.", "Each element's frequency in cm⁻¹, if one of its atoms moved in every primitive cell, all in step, with the other atoms held, as a root mean square over sites and directions: Li 376, Ni 236, P 731 and O 597. The root mean square of all the frequencies at Γ, with the three acoustic ones as zero, is 555 cm⁻¹."]}, "run_times": {"this_calculation": ["Our DFT code, r²SCAN+rVV10 finite-difference Γ-point phonons with their ground state (28 atoms, 36 k-points, spin-polarised): 1.7 h on 16 vCPUs (Intel Xeon)."]}}